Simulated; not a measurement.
{"formula": "Au5Sb", "space_group": "C2/m", "property": "band gap", "method": {"name": "HSE06, without phonons or spin–orbit coupling, but for the values that name the coupling", "program": "dft", "known_error": "In our tests HSE06 closed several narrow gaps, of up to 0.3 eV, and an optical one of 0.75 eV. A zero can also be false where the real crystal has a lower symmetry."}, "caution": "The crystal's structure or ground state is in some doubt; see the notes after the results.", "values": {"band_gap_eV": 0.0, "band_gap_with_spin_orbit_eV": 0.0}, "structure": {"cell": {"a": 5.115, "b": 8.868, "c": 5.137, "beta": 105.07}, "sites": [["Au", "2a", 0, 0, 0], ["Au", "4g", 0, 0.3287, 0], ["Au", "4h", 0, 0.1661, 0.5], ["Sb", "2d", 0, 0.5, 0.5]], "relaxed_in": "r²SCAN", "starting_structure": "a calculated one from the Alexandria database"}, "ground_state": {"method": "r²SCAN", "program": "dft", "energy_above_hull_meV_per_atom": 102, "band_gap_eV": 0.0, "band_gap_with_spin_orbit_eV": 0.0, "magnetic_order": "none"}, "notes_on_the_results": {"notes": ["When HSE06 is made self-consistent with spin–orbit coupling, there is still no gap.", "The remaining notes are on the crystal's structure and ground state.", "Another structure of this formula, one from Alexandria in space group P-62m, lies 19 meV per atom below the crystal."]}, "run_times": {"this_property": ["HSE06 single point with band energies (6 atoms, 135 k-points, bands at 11 k-points): 37 s on 16 vCPUs (Intel Xeon).", "r²SCAN+SOC single point with band energies (6 atoms, 240 k-points, with a search for the band edges over many further k-points): 20 s on 16 vCPUs (Intel Xeon).", "HSE06+SOC single point with band energies (6 atoms, 135 k-points, bands at 5 k-points): 4.0 min on 16 vCPUs (Intel Xeon).", "Together these used 79 vCPU-minutes."]}}